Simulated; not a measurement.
{"formula": "NaY(BH4)4", "space_group": "Cmcm", "property": "orbital make-up of the electronic states", "method": {"name": "r²SCAN, with Löwdin's projections of the states", "program": "our DFT code", "known_error": "In our tests on 61 crystals, our DFT code and VASP agreed within 0.05 eV on a centre and 1 point on a share nine times in ten, but another choice of orbitals often changes a share by 10 to 60% of itself, and typically moves a centre by 0.1 eV, or by 0.3 for an early metal's d and 0.7 for a metal's p."}, "notes": ["Our DFT code projects the states on free atoms' orbitals, made orthogonal by Löwdin's method, and our own script averages over energy, so counts and shares are approximate.", "A shell's centre is the mean energy of the middle 80% of its filled states, over all its element's atoms, and its marks are the means around their 10% and 90% points. Its count includes its share of the bonds, so a formally empty shell has one too.", "Energies are from the valence-band top, and states are counted down to −12 eV, or −17 for Y 4d and B 2p. A shell may have gaps between its marks, so its centre is a mean and needn't be a level. Weight in a distant band can pull a mark far out, and the centre too.", "The shares of the highest filled and the lowest empty state are means over any states that are degenerate with them. Those within 0.3 eV can differ, since a flatter band nearby can outweigh that state.", "The rest of the states lies in shells that aren't named, such as most elements' outer s, or in no orbital, as between the atoms. Most metals' empty p shells aren't projected on, so their neighbours' counts and shares take in part of that weight.", "The d shell of Y is wide enough to take in part of the neighbours' states, so its weight in the filled states can be too high.", "The remaining notes are on the crystal's structure and ground state.", "The gap in r²SCAN is typically 20 to 30% too narrow, by our tests."], "values": {"filled_shells": {"Y 4d": {"electrons_per_atom": 1.6, "centre_eV": -1.83, "lower_mark_eV": -6.0, "upper_mark_eV": -0.7}, "B 2p": {"electrons_per_atom": 2.7, "centre_eV": -0.89, "lower_mark_eV": -1.7, "upper_mark_eV": -0.2}, "H 1s": {"electrons_per_atom": 0.9, "centre_eV": -2.04, "lower_mark_eV": -6.3, "upper_mark_eV": -0.2}}, "shares_within_0.3_eV_of_the_valence_band_top_percent": {"H 1s": 50, "B 2p": 48, "Y 4d": 1, "the rest": 1}, "shares_within_0.3_eV_of_the_conduction_band_bottom_percent": {"Y 4d": 49, "B 2p": 20, "H 1s": 15, "the rest": 16}, "shares_of_the_highest_filled_state_percent": {"H 1s": 49, "B 2p": 49, "Y 4d": 1, "the rest": 2}, "shares_of_the_lowest_empty_state_percent": {"Y 4d": 43, "B 2p": 20, "H 1s": 15, "the rest": 22}}, "structure": {"cell": {"a": 8.393, "b": 12.166, "c": 9.037}, "sites": [["Na", "4a", 0, 0, 0], ["Y", "4c", 0, 0.3496, 0.25], ["B", "8f", 0, 0.2316, 0.0286], ["B", "8g", 0.2424, 0.466, 0.25], ["H", "8f", 0, 0.1766, 0.5813], ["H", "8f", 0, 0.3296, 0.5046], ["H", "8g", 0.1374, 0.0197, 0.25], ["H", "8g", 0.2284, 0.867, 0.25], ["H", "16h", 0.1184, 0.2151, 0.1066], ["H", "16h", 0.1601, 0.4858, 0.1405]], "relaxed_in": "r²SCAN", "starting_structure": "a calculated one from the Materials Project"}, "ground_state": {"method": "r²SCAN", "program": "our DFT code", "energy_above_hull_meV_per_atom": 15, "magnetic_order": "none"}, "run_times": {"this_property": ["Our DFT code, r²SCAN single point with density of states (44 atoms, 48 k-points, 384-point k-mesh for the density of states): 34 s on 16 vCPUs (AMD EPYC)."]}}